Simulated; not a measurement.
{"formula": "La2Si2O7", "space_group": "P2_1/c", "property": "infrared spectrum", "method": {"name": "r²SCAN, from the harmonic vibrations at Γ and the Born charges", "program": "dft", "known_error": "In our tests of r²SCAN on 200 measured infrared and Raman lines of 41 crystals, half of the frequencies were within 1.6% and nine in ten within 7%, soft ones worst, but no intensity was compared with a measurement."}, "notes": ["By symmetry, the optical modes are 33Ag + 33Bg, seen in Raman spectra alone; and 32Au + 31Bu, seen in infrared spectra alone.", "Only a few kinds of bond are examined in naming a mode's motion, so it may also stretch others.", "The lines are at their harmonic, transverse frequencies. Stability away from Γ wasn't calculated. Intensities are areas, averaged over directions and for a mole of the formula as it's written. A relative one has the largest as 100, and is null where symmetry forbids the line. Brackets give the direction of the field that is absorbed. Only the main shares of the kinetic energy are given.", "The remaining notes are on the crystal's structure and ground state.", "The gap in r²SCAN is typically 20 to 30% too narrow, by our tests."], "caution": "The crystal's structure or ground state is in some doubt; see the notes after the results.", "values": {"infrared_active_lines": 63, "strongest_line_cm-1": 918, "its_intensity_km_per_mol": 1147, "total_intensity_km_per_mol": 8721, "highest_polar_longitudinal_frequency_cm-1": 1123, "lines": [{"frequency_cm-1": 61, "symmetry": "Ag", "relative_intensity": null, "raman_active": true, "kinetic_energy": "La 78%"}, {"frequency_cm-1": 72, "symmetry": "Bg", "relative_intensity": null, "raman_active": true, "kinetic_energy": "La 62%, O 27%"}, {"frequency_cm-1": 79, "symmetry": "Au (∥ b)", "relative_intensity": 0, "raman_active": false, "kinetic_energy": "La 73%, O 20%"}, {"frequency_cm-1": 83, "symmetry": "Ag", "relative_intensity": null, "raman_active": true, "kinetic_energy": "La 53%, O 36%"}, {"frequency_cm-1": 86, "symmetry": "Bg", "relative_intensity": null, "raman_active": true, "kinetic_energy": "La 61%, O 34%"}, {"frequency_cm-1": 87, "symmetry": "Bu (⊥ b)", "relative_intensity": 5, "raman_active": false, "kinetic_energy": "La 45%, O 44%"}, {"frequency_cm-1": 88, "symmetry": "Au (∥ b)", "relative_intensity": 2, "raman_active": false, "kinetic_energy": "La 75%, O 18%"}, {"frequency_cm-1": 90, "symmetry": "Ag", "relative_intensity": null, "raman_active": true, "kinetic_energy": "La 45%, O 41%"}, {"frequency_cm-1": 97, "symmetry": "Ag", "relative_intensity": null, "raman_active": true, "kinetic_energy": "La 87%"}, {"frequency_cm-1": 101, "symmetry": "Au (∥ b)", "relative_intensity": 0, "raman_active": false, "kinetic_energy": "La 89%"}, {"frequency_cm-1": 103, "symmetry": "Bu (⊥ b)", "relative_intensity": 9, "raman_active": false, "kinetic_energy": "La 49%, O 37%"}, {"frequency_cm-1": 108, "symmetry": "Ag", "relative_intensity": null, "raman_active": true, "kinetic_energy": "La 71%, O 21%"}, {"frequency_cm-1": 109, "symmetry": "Bg", "relative_intensity": null, "raman_active": true, "kinetic_energy": "La 76%, O 17%"}, {"frequency_cm-1": 111, "symmetry": "Bu (⊥ b)", "relative_intensity": 3, "raman_active": false, "kinetic_energy": "La 82%"}, {"frequency_cm-1": 112, "symmetry": "Au (∥ b)", "relative_intensity": 4, "raman_active": false, "kinetic_energy": "La 54%, O 40%"}, {"frequency_cm-1": 116, "symmetry": "Bg", "relative_intensity": null, "raman_active": true, "kinetic_energy": "La 54%, O 33%"}, {"frequency_cm-1": 123, "symmetry": "Bg", "relative_intensity": null, "raman_active": true, "kinetic_energy": "O 44%, La 44%"}, {"frequency_cm-1": 123, "symmetry": "Ag", "relative_intensity": null, "raman_active": true, "kinetic_energy": "La 64%, O 33%"}, {"frequency_cm-1": 124, "symmetry": "Bu (⊥ b)", "relative_intensity": 12, "raman_active": false, "kinetic_energy": "La 50%, O 45%"}, {"frequency_cm-1": 125, "symmetry": "Au (∥ b)", "relative_intensity": 0, "raman_active": false, "kinetic_energy": "O 56%, La 37%"}, {"frequency_cm-1": 130, "symmetry": "Au (∥ b)", "relative_intensity": 4, "raman_active": false, "kinetic_energy": "La 63%, O 30%"}, {"frequency_cm-1": 132, "symmetry": "Bg", "relative_intensity": null, "raman_active": true, "kinetic_energy": "La 59%, O 31%"}, {"frequency_cm-1": 135, "symmetry": "Ag", "relative_intensity": null, "raman_active": true, "kinetic_energy": "O 57%, La 36%"}, {"frequency_cm-1": 143, "symmetry": "Au (∥ b)", "relative_intensity": 3, "raman_active": false, "kinetic_energy": "O 75%, La 22%", "motion": "bends Si₂O₇ groups"}, {"frequency_cm-1": 144, "symmetry": "Bu (⊥ b)", "relative_intensity": 0, "raman_active": false, "kinetic_energy": "La 53%, O 42%"}, {"frequency_cm-1": 147, "symmetry": "Bg", "relative_intensity": null, "raman_active": true, "kinetic_energy": "La 76%, O 19%"}, {"frequency_cm-1": 153, "symmetry": "Ag", "relative_intensity": null, "raman_active": true, "kinetic_energy": "O 46%, La 42%"}, {"frequency_cm-1": 154, "symmetry": "Bu (⊥ b)", "relative_intensity": 1, "raman_active": false, "kinetic_energy": "O 63%, La 31%"}, {"frequency_cm-1": 158, "symmetry": "Bg", "relative_intensity": null, "raman_active": true, "kinetic_energy": "La 56%, O 38%"}, {"frequency_cm-1": 161, "symmetry": "Bu (⊥ b)", "relative_intensity": 3, "raman_active": false, "kinetic_energy": "O 51%, La 42%"}, {"frequency_cm-1": 163, "symmetry": "Ag", "relative_intensity": null, "raman_active": true, "kinetic_energy": "O 73%, La 24%"}, {"frequency_cm-1": 165, "symmetry": "Bg", "relative_intensity": null, "raman_active": true, "kinetic_energy": "O 78%, La 19%", "motion": "bends Si₂O₇ groups"}, {"frequency_cm-1": 174, "symmetry": "Au (∥ b)", "relative_intensity": 0, "raman_active": false, "kinetic_energy": "O 82%"}, {"frequency_cm-1": 175, "symmetry": "Ag", "relative_intensity": null, "raman_active": true, "kinetic_energy": "O 54%, La 35%", "motion": "stretches La–O"}, {"frequency_cm-1": 182, "symmetry": "Bu (⊥ b)", "relative_intensity": 33, "raman_active": false, "kinetic_energy": "O 66%, La 24%", "motion": "stretches La–O"}, {"frequency_cm-1": 183, "symmetry": "Au (∥ b)", "relative_intensity": 0, "raman_active": false, "kinetic_energy": "O 61%, La 26%", "motion": "turns Si₂O₇ groups"}, {"frequency_cm-1": 187, "symmetry": "Bg", "relative_intensity": null, "raman_active": true, "kinetic_energy": "O 60%, Si 21%, La 19%", "motion": "shifts Si₂O₇ groups"}, {"frequency_cm-1": 192, "symmetry": "Bg", "relative_intensity": null, "raman_active": true, "kinetic_energy": "O 88%", "motion": "bends Si₂O₇ groups"}, {"frequency_cm-1": 193, "symmetry": "Bu (⊥ b)", "relative_intensity": 22, "raman_active": false, "kinetic_energy": "O 55%, La 31%", "motion": "stretches La–O"}, {"frequency_cm-1": 196, "symmetry": "Au (∥ b)", "relative_intensity": 7, "raman_active": false, "kinetic_energy": "O 59%, La 34%", "motion": "stretches La–O"}, {"frequency_cm-1": 196, "symmetry": "Ag", "relative_intensity": null, "raman_active": true, "kinetic_energy": "O 70%, Si 19%"}, {"frequency_cm-1": 202, "symmetry": "Ag", "relative_intensity": null, "raman_active": true, "kinetic_energy": "O 77%", "motion": "stretches La–O"}, {"frequency_cm-1": 210, "symmetry": "Bu (⊥ b)", "relative_intensity": 10, "raman_active": false, "kinetic_energy": "O 83%", "motion": "stretches La–O"}, {"frequency_cm-1": 211, "symmetry": "Au (∥ b)", "relative_intensity": 0, "raman_active": false, "kinetic_energy": "O 74%, Si 18%", "motion": "stretches La–O"}, {"frequency_cm-1": 217, "symmetry": "Bg", "relative_intensity": null, "raman_active": true, "kinetic_energy": "O 63%, La 22%, Si 15%"}, {"frequency_cm-1": 226, "symmetry": "Au (∥ b)", "relative_intensity": 3, "raman_active": false, "kinetic_energy": "O 75%", "motion": "stretches La–O"}, {"frequency_cm-1": 226, "symmetry": "Ag", "relative_intensity": null, "raman_active": true, "kinetic_energy": "O 65%, Si 22%", "motion": "stretches La–O"}, {"frequency_cm-1": 229, "symmetry": "Bu (⊥ b)", "relative_intensity": 17, "raman_active": false, "kinetic_energy": "O 57%, La 32%", "motion": "stretches La–O"}, {"frequency_cm-1": 239, "symmetry": "Bg", "relative_intensity": null, "raman_active": true, "kinetic_energy": "O 71%", "motion": "stretches La–O"}, {"frequency_cm-1": 242, "symmetry": "Ag", "relative_intensity": null, "raman_active": true, "kinetic_energy": "O 76%, La 18%", "motion": "stretches La–O"}, {"frequency_cm-1": 249, "symmetry": "Bu (⊥ b)", "relative_intensity": 12, "raman_active": false, "kinetic_energy": "O 86%", "motion": "bends Si₂O₇ groups"}, {"frequency_cm-1": 250, "symmetry": "Au (∥ b)", "relative_intensity": 33, "raman_active": false, "kinetic_energy": "O 62%, La 21%, Si 17%", "motion": "stretches La–O"}, {"frequency_cm-1": 271, "symmetry": "Ag", "relative_intensity": null, "raman_active": true, "kinetic_energy": "O 82%", "motion": "stretches La–O"}, {"frequency_cm-1": 275, "symmetry": "Bg", "relative_intensity": null, "raman_active": true, "kinetic_energy": "O 84%", "motion": "stretches La–O"}, {"frequency_cm-1": 278, "symmetry": "Au (∥ b)", "relative_intensity": 6, "raman_active": false, "kinetic_energy": "O 78%, Si 17%", "motion": "bends Si₂O₇ groups"}, {"frequency_cm-1": 281, "symmetry": "Bu (⊥ b)", "relative_intensity": 12, "raman_active": false, "kinetic_energy": "O 84%", "motion": "stretches La–O"}, {"frequency_cm-1": 288, "symmetry": "Bg", "relative_intensity": null, "raman_active": true, "kinetic_energy": "O 83%", "motion": "stretches La–O"}, {"frequency_cm-1": 294, "symmetry": "Au (∥ b)", "relative_intensity": 2, "raman_active": false, "kinetic_energy": "O 93%", "motion": "bends Si₂O₇ groups"}, {"frequency_cm-1": 297, "symmetry": "Ag", "relative_intensity": null, "raman_active": true, "kinetic_energy": "O 92%", "motion": "bends Si₂O₇ groups"}, {"frequency_cm-1": 309, "symmetry": "Au (∥ b)", "relative_intensity": 2, "raman_active": false, "kinetic_energy": "O 73%, Si 23%", "motion": "bends Si₂O₇ groups"}, {"frequency_cm-1": 312, "symmetry": "Bg", "relative_intensity": null, "raman_active": true, "kinetic_energy": "O 74%, Si 21%", "motion": "bends Si₂O₇ groups"}, {"frequency_cm-1": 312, "symmetry": "Bu (⊥ b)", "relative_intensity": 0, "raman_active": false, "kinetic_energy": "O 84%", "motion": "bends Si₂O₇ groups"}, {"frequency_cm-1": 315, "symmetry": "Ag", "relative_intensity": null, "raman_active": true, "kinetic_energy": "O 90%", "motion": "bends Si₂O₇ groups"}, {"frequency_cm-1": 323, "symmetry": "Au (∥ b)", "relative_intensity": 4, "raman_active": false, "kinetic_energy": "O 85%", "motion": "bends Si₂O₇ groups"}, {"frequency_cm-1": 326, "symmetry": "Ag", "relative_intensity": null, "raman_active": true, "kinetic_energy": "O 87%", "motion": "bends Si₂O₇ groups"}, {"frequency_cm-1": 330, "symmetry": "Bg", "relative_intensity": null, "raman_active": true, "kinetic_energy": "O 89%", "motion": "bends Si₂O₇ groups"}, {"frequency_cm-1": 341, "symmetry": "Bu (⊥ b)", "relative_intensity": 2, "raman_active": false, "kinetic_energy": "O 71%, Si 28%", "motion": "bends Si₂O₇ groups"}, {"frequency_cm-1": 358, "symmetry": "Bu (⊥ b)", "relative_intensity": 0, "raman_active": false, "kinetic_energy": "O 78%, Si 22%", "motion": "bends Si₂O₇ groups"}, {"frequency_cm-1": 362, "symmetry": "Bg", "relative_intensity": null, "raman_active": true, "kinetic_energy": "O 73%, Si 27%", "motion": "bends Si₂O₇ groups"}, {"frequency_cm-1": 377, "symmetry": "Bu (⊥ b)", "relative_intensity": 4, "raman_active": false, "kinetic_energy": "O 98%", "motion": "bends Si₂O₇ groups"}, {"frequency_cm-1": 384, "symmetry": "Au (∥ b)", "relative_intensity": 2, "raman_active": false, "kinetic_energy": "O 98%", "motion": "bends Si₂O₇ groups"}, {"frequency_cm-1": 394, "symmetry": "Bg", "relative_intensity": null, "raman_active": true, "kinetic_energy": "O 98%", "motion": "bends Si₂O₇ groups"}, {"frequency_cm-1": 402, "symmetry": "Ag", "relative_intensity": null, "raman_active": true, "kinetic_energy": "O 97%", "motion": "bends Si₂O₇ groups"}, {"frequency_cm-1": 436, "symmetry": "Bu (⊥ b)", "relative_intensity": 10, "raman_active": false, "kinetic_energy": "O 92%", "motion": "bends Si₂O₇ groups"}, {"frequency_cm-1": 447, "symmetry": "Bg", "relative_intensity": null, "raman_active": true, "kinetic_energy": "O 93%", "motion": "bends Si₂O₇ groups"}, {"frequency_cm-1": 455, "symmetry": "Ag", "relative_intensity": null, "raman_active": true, "kinetic_energy": "O 89%", "motion": "bends Si₂O₇ groups"}, {"frequency_cm-1": 458, "symmetry": "Au (∥ b)", "relative_intensity": 17, "raman_active": false, "kinetic_energy": "O 82%, Si 18%", "motion": "bends Si₂O₇ groups"}, {"frequency_cm-1": 459, "symmetry": "Ag", "relative_intensity": null, "raman_active": true, "kinetic_energy": "O 76%, Si 24%", "motion": "bends Si₂O₇ groups"}, {"frequency_cm-1": 460, "symmetry": "Bu (⊥ b)", "relative_intensity": 22, "raman_active": false, "kinetic_energy": "O 72%, Si 28%", "motion": "bends Si₂O₇ groups"}, {"frequency_cm-1": 460, "symmetry": "Bg", "relative_intensity": null, "raman_active": true, "kinetic_energy": "O 73%, Si 26%", "motion": "bends Si₂O₇ groups"}, {"frequency_cm-1": 473, "symmetry": "Bg", "relative_intensity": null, "raman_active": true, "kinetic_energy": "O 74%, Si 26%", "motion": "bends Si₂O₇ groups"}, {"frequency_cm-1": 474, "symmetry": "Au (∥ b)", "relative_intensity": 2, "raman_active": false, "kinetic_energy": "O 79%, Si 20%", "motion": "bends Si₂O₇ groups"}, {"frequency_cm-1": 478, "symmetry": "Bu (⊥ b)", "relative_intensity": 4, "raman_active": false, "kinetic_energy": "O 77%, Si 23%", "motion": "bends Si₂O₇ groups"}, {"frequency_cm-1": 482, "symmetry": "Ag", "relative_intensity": null, "raman_active": true, "kinetic_energy": "O 74%, Si 25%", "motion": "bends Si₂O₇ groups"}, {"frequency_cm-1": 489, "symmetry": "Ag", "relative_intensity": null, "raman_active": true, "kinetic_energy": "O 67%, Si 32%", "motion": "bends Si₂O₇ groups"}, {"frequency_cm-1": 489, "symmetry": "Au (∥ b)", "relative_intensity": 4, "raman_active": false, "kinetic_energy": "O 76%, Si 24%", "motion": "bends Si₂O₇ groups"}, {"frequency_cm-1": 497, "symmetry": "Au (∥ b)", "relative_intensity": 1, "raman_active": false, "kinetic_energy": "O 77%, Si 23%", "motion": "bends Si₂O₇ groups"}, {"frequency_cm-1": 503, "symmetry": "Bg", "relative_intensity": null, "raman_active": true, "kinetic_energy": "O 76%, Si 23%", "motion": "bends Si₂O₇ groups"}, {"frequency_cm-1": 503, "symmetry": "Bu (⊥ b)", "relative_intensity": 28, "raman_active": false, "kinetic_energy": "O 69%, Si 30%", "motion": "bends Si₂O₇ groups"}, {"frequency_cm-1": 518, "symmetry": "Au (∥ b)", "relative_intensity": 12, "raman_active": false, "kinetic_energy": "O 73%, Si 26%", "motion": "bends Si₂O₇ groups"}, {"frequency_cm-1": 523, "symmetry": "Bu (⊥ b)", "relative_intensity": 1, "raman_active": false, "kinetic_energy": "O 80%, Si 18%", "motion": "bends Si₂O₇ groups"}, {"frequency_cm-1": 534, "symmetry": "Ag", "relative_intensity": null, "raman_active": true, "kinetic_energy": "O 69%, Si 30%", "motion": "bends Si₂O₇ groups"}, {"frequency_cm-1": 542, "symmetry": "Ag", "relative_intensity": null, "raman_active": true, "kinetic_energy": "O 80%, Si 19%", "motion": "bends Si₂O₇ groups"}, {"frequency_cm-1": 551, "symmetry": "Au (∥ b)", "relative_intensity": 0, "raman_active": false, "kinetic_energy": "O 78%, Si 21%", "motion": "bends Si₂O₇ groups"}, {"frequency_cm-1": 557, "symmetry": "Bg", "relative_intensity": null, "raman_active": true, "kinetic_energy": "O 79%, Si 19%", "motion": "bends Si₂O₇ groups"}, {"frequency_cm-1": 567, "symmetry": "Bg", "relative_intensity": null, "raman_active": true, "kinetic_energy": "O 77%, Si 20%", "motion": "bends Si₂O₇ groups"}, {"frequency_cm-1": 571, "symmetry": "Bu (⊥ b)", "relative_intensity": 0, "raman_active": false, "kinetic_energy": "O 82%, Si 16%", "motion": "bends Si₂O₇ groups"}, {"frequency_cm-1": 724, "symmetry": "Au (∥ b)", "relative_intensity": 4, "raman_active": false, "kinetic_energy": "O 62%, Si 38%", "motion": "stretches Si–O symmetrically"}, {"frequency_cm-1": 726, "symmetry": "Bu (⊥ b)", "relative_intensity": 7, "raman_active": false, "kinetic_energy": "O 58%, Si 42%", "motion": "stretches Si–O symmetrically"}, {"frequency_cm-1": 731, "symmetry": "Bg", "relative_intensity": null, "raman_active": true, "kinetic_energy": "O 68%, Si 32%", "motion": "stretches Si–O symmetrically"}, {"frequency_cm-1": 735, "symmetry": "Ag", "relative_intensity": null, "raman_active": true, "kinetic_energy": "O 67%, Si 33%", "motion": "stretches Si–O symmetrically"}, {"frequency_cm-1": 843, "symmetry": "Bu (⊥ b)", "relative_intensity": 37, "raman_active": false, "kinetic_energy": "O 62%, Si 38%", "motion": "stretches Si–O antisymmetrically"}, {"frequency_cm-1": 844, "symmetry": "Bg", "relative_intensity": null, "raman_active": true, "kinetic_energy": "O 69%, Si 31%", "motion": "stretches Si–O"}, {"frequency_cm-1": 845, "symmetry": "Ag", "relative_intensity": null, "raman_active": true, "kinetic_energy": "O 66%, Si 34%", "motion": "stretches Si–O"}, {"frequency_cm-1": 847, "symmetry": "Au (∥ b)", "relative_intensity": 7, "raman_active": false, "kinetic_energy": "O 68%, Si 32%", "motion": "stretches Si–O"}, {"frequency_cm-1": 859, "symmetry": "Ag", "relative_intensity": null, "raman_active": true, "kinetic_energy": "O 74%, Si 26%", "motion": "stretches Si–O"}, {"frequency_cm-1": 861, "symmetry": "Au (∥ b)", "relative_intensity": 6, "raman_active": false, "kinetic_energy": "O 71%, Si 29%", "motion": "stretches Si–O"}, {"frequency_cm-1": 863, "symmetry": "Bu (⊥ b)", "relative_intensity": 47, "raman_active": false, "kinetic_energy": "O 81%, Si 19%", "motion": "stretches Si–O"}, {"frequency_cm-1": 867, "symmetry": "Bg", "relative_intensity": null, "raman_active": true, "kinetic_energy": "O 71%, Si 29%", "motion": "stretches Si–O"}, {"frequency_cm-1": 892, "symmetry": "Bu (⊥ b)", "relative_intensity": 35, "raman_active": false, "kinetic_energy": "O 58%, Si 42%", "motion": "stretches Si–O"}, {"frequency_cm-1": 894, "symmetry": "Bg", "relative_intensity": null, "raman_active": true, "kinetic_energy": "O 59%, Si 41%", "motion": "stretches Si–O antisymmetrically"}, {"frequency_cm-1": 898, "symmetry": "Au (∥ b)", "relative_intensity": 0, "raman_active": false, "kinetic_energy": "O 60%, Si 40%", "motion": "stretches Si–O antisymmetrically"}, {"frequency_cm-1": 898, "symmetry": "Ag", "relative_intensity": null, "raman_active": true, "kinetic_energy": "O 60%, Si 40%", "motion": "stretches Si–O antisymmetrically"}, {"frequency_cm-1": 918, "symmetry": "Bu (⊥ b)", "relative_intensity": 100, "raman_active": false, "kinetic_energy": "O 59%, Si 41%", "motion": "stretches Si–O antisymmetrically"}, {"frequency_cm-1": 928, "symmetry": "Au (∥ b)", "relative_intensity": 59, "raman_active": false, "kinetic_energy": "O 60%, Si 40%", "motion": "stretches Si–O"}, {"frequency_cm-1": 931, "symmetry": "Ag", "relative_intensity": null, "raman_active": true, "kinetic_energy": "O 55%, Si 45%", "motion": "stretches Si–O antisymmetrically"}, {"frequency_cm-1": 948, "symmetry": "Ag", "relative_intensity": null, "raman_active": true, "kinetic_energy": "O 63%, Si 37%", "motion": "stretches Si–O antisymmetrically"}, {"frequency_cm-1": 960, "symmetry": "Bg", "relative_intensity": null, "raman_active": true, "kinetic_energy": "O 58%, Si 42%", "motion": "stretches Si–O"}, {"frequency_cm-1": 960, "symmetry": "Au (∥ b)", "relative_intensity": 12, "raman_active": false, "kinetic_energy": "O 67%, Si 33%", "motion": "stretches Si–O"}, {"frequency_cm-1": 969, "symmetry": "Bg", "relative_intensity": null, "raman_active": true, "kinetic_energy": "O 62%, Si 38%", "motion": "stretches Si–O"}, {"frequency_cm-1": 975, "symmetry": "Bu (⊥ b)", "relative_intensity": 15, "raman_active": false, "kinetic_energy": "O 64%, Si 36%", "motion": "stretches Si–O"}, {"frequency_cm-1": 985, "symmetry": "Bu (⊥ b)", "relative_intensity": 5, "raman_active": false, "kinetic_energy": "O 62%, Si 38%", "motion": "stretches Si–O antisymmetrically"}, {"frequency_cm-1": 989, "symmetry": "Ag", "relative_intensity": null, "raman_active": true, "kinetic_energy": "O 62%, Si 38%", "motion": "stretches Si–O"}, {"frequency_cm-1": 993, "symmetry": "Au (∥ b)", "relative_intensity": 33, "raman_active": false, "kinetic_energy": "O 66%, Si 34%", "motion": "stretches Si–O antisymmetrically"}, {"frequency_cm-1": 997, "symmetry": "Bg", "relative_intensity": null, "raman_active": true, "kinetic_energy": "O 60%, Si 40%", "motion": "stretches Si–O"}, {"frequency_cm-1": 1059, "symmetry": "Ag", "relative_intensity": null, "raman_active": true, "kinetic_energy": "O 77%, Si 23%", "motion": "stretches Si–O antisymmetrically"}, {"frequency_cm-1": 1067, "symmetry": "Bu (⊥ b)", "relative_intensity": 39, "raman_active": false, "kinetic_energy": "O 77%, Si 23%", "motion": "stretches Si–O antisymmetrically"}, {"frequency_cm-1": 1074, "symmetry": "Bg", "relative_intensity": null, "raman_active": true, "kinetic_energy": "O 76%, Si 24%", "motion": "stretches Si–O antisymmetrically"}, {"frequency_cm-1": 1090, "symmetry": "Au (∥ b)", "relative_intensity": 32, "raman_active": false, "kinetic_energy": "O 72%, Si 28%", "motion": "stretches Si–O antisymmetrically"}]}, "structure": {"cell": {"a": 5.444, "b": 8.794, "c": 14.23, "beta": 112.09}, "sites": [["La", "4e", 0.0201, 0.189, 0.2673], ["La", "4e", 0.346, 0.1097, 0.5891], ["Si", "4e", 0.2945, 0.7431, 0.028], ["Si", "4e", 0.4113, 0.5094, 0.6795], ["O", "4e", 0.0754, 0.6529, 0.0598], ["O", "4e", 0.2277, 0.7339, 0.9077], ["O", "4e", 0.2462, 0.5856, 0.7417], ["O", "4e", 0.2738, 0.035, 0.7538], ["O", "4e", 0.3345, 0.1683, 0.1734], ["O", "4e", 0.3315, 0.5821, 0.5668], ["O", "4e", 0.4294, 0.1445, 0.4208]], "relaxed_in": "r²SCAN", "starting_structure": "a calculated one from the Materials Project"}, "ground_state": {"method": "r²SCAN", "program": "dft", "energy_above_hull_meV_per_atom": 5, "magnetic_order": "none"}, "notes_on_the_results": {"notes": ["The Born charges, as means over directions and each element's atoms, are 4.06 for La, 3.14 for Si and −2.06 for O. A line's dipole needn't follow from the mean Born charges, since their principal values run from −3.30 to −1.02 for O.", "The remaining notes are on the crystal's structure and ground state.", "The crystal lies 5 meV per atom above another structure of this formula, in space group P4_1."]}, "run_times": {"this_property": ["r²SCAN DFPT Γ-point phonons, permittivity and Born charges with their ground state (44 atoms, 20 k-points, further k-points of its own for the field's response): 2.6 min on 16 vCPUs (AMD EPYC)."]}}